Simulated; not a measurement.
{"formula": "Bi7Nb3O18", "space_group": "P1", "property": "point defect", "of": {"defect": "interstitial H"}, "method": {"name": "HSE06 supercell at one k-point, with the atoms held where r²SCAN left them after a search in PBEsol, and corrected for its size", "program": "VASP 6.6.1, with our DFT code for the band gap and the permittivities, and pydefect 0.10.1 for the correction", "known_error": "Hydrogen's levels were 0.09 eV from measured ones on average in eight semiconductors, though in wide gaps it came out deep where a shallow state is also seen."}, "notes": ["Charges from +1 to −1 were calculated, in a supercell of 112 atoms whose images lie 10.1 Å apart. There, at one mean-value k-point, away from Γ, VASP relaxed twelve defect structures with PBEsol, and then, with r²SCAN, the best at each charge that the defect held. A relaxation stops, often at its first step in the second functional, once it is predicted to gain under 4 meV more in the first or 8 meV in the second, and that gain is counted. One that runs out of steps may have up to 50 meV left. The size correction (after Kumagai and Oba) uses a static permittivity of 44 to 188 by axis.", "VASP then ran HSE06 on three of the defect's structures and on the perfect cell, with the atoms held. Those are the states that were stable in r²SCAN or might become so, and the hybrid hasn't tested any other charge. The valence-band top is the perfect cell's highest level, moved by r²SCAN's step from its k-point to the true top, and the gap of 3.3 eV is HSE06's by our DFT code. These values leave out spin–orbit coupling, which hardly changes the ground state's gap.", "Only its likeliest places were calculated, so a lower one may have been missed. Only the nearest neighbours are listed, so longer bonds may be left out.", "In such a compound of Bi and Nb, HSE06's gap may be too wide as well as too narrow, and the levels' depths err with it."], "caution": "Some of these results are doubtful; see the notes after them.", "structure": {"cell": {"a": 6.668, "b": 7.623, "c": 16.656, "alpha": 103.24, "beta": 94.14, "gamma": 89.88}, "sites": [["Bi", "1a", 0, 0, 0], ["Bi", "1a", 0.0015, 0.4763, 0.9748], ["Bi", "1a", 0.1232, 0.5371, 0.6171], ["Bi", "1a", 0.1406, 0.034, 0.585], ["Bi", "1a", 0.2925, 0.9032, 0.7952], ["Bi", "1a", 0.3558, 0.3866, 0.7932], ["Bi", "1a", 0.4653, 0.7543, 0.0148], ["Bi", "1a", 0.4717, 0.2506, 0.0156], ["Bi", "1a", 0.6207, 0.8027, 0.6151], ["Bi", "1a", 0.6341, 0.2884, 0.5858], ["Bi", "1a", 0.6558, 0.0942, 0.1995], ["Bi", "1a", 0.7116, 0.5876, 0.1878], ["Bi", "1a", 0.9094, 0.7052, 0.4107], ["Bi", "1a", 0.9807, 0.2176, 0.4032], ["Nb", "1a", 0.1827, 0.8373, 0.1869], ["Nb", "1a", 0.1871, 0.3336, 0.1899], ["Nb", "1a", 0.4289, 0.4612, 0.4153], ["Nb", "1a", 0.4283, 0.9552, 0.409], ["Nb", "1a", 0.828, 0.6408, 0.7931], ["Nb", "1a", 0.832, 0.1337, 0.7889], ["O", "1a", 0.1171, 0.5028, 0.4337], ["O", "1a", 0.1224, 0.9274, 0.4429], ["O", "1a", 0.1278, 0.5774, 0.7581], ["O", "1a", 0.1327, 0.1736, 0.7752], ["O", "1a", 0.1322, 0.5953, 0.1989], ["O", "1a", 0.1592, 0.312, 0.0578], ["O", "1a", 0.1628, 0.7367, 0.0595], ["O", "1a", 0.2405, 0.0745, 0.1568], ["O", "1a", 0.2865, 0.8257, 0.6622], ["O", "1a", 0.3016, 0.9282, 0.2965], ["O", "1a", 0.3054, 0.9779, 0.9635], ["O", "1a", 0.3088, 0.3613, 0.2959], ["O", "1a", 0.3125, 0.4678, 0.9316], ["O", "1a", 0.3326, 0.3179, 0.644], ["O", "1a", 0.3511, 0.217, 0.4355], ["O", "1a", 0.4593, 0.9723, 0.5348], ["O", "1a", 0.4656, 0.6941, 0.39], ["O", "1a", 0.4696, 0.562, 0.5333], ["O", "1a", 0.4891, 0.3628, 0.1545], ["O", "1a", 0.4911, 0.7858, 0.1557], ["O", "1a", 0.5519, 0.0939, 0.8005], ["O", "1a", 0.5569, 0.6995, 0.7945], ["O", "1a", 0.6403, 0.0342, 0.0708], ["O", "1a", 0.6926, 1.0045, 0.3986], ["O", "1a", 0.6964, 0.3936, 0.3994], ["O", "1a", 0.7347, 0.5231, 0.0625], ["O", "1a", 0.7759, 0.1363, 0.6702], ["O", "1a", 0.7879, 0.5348, 0.6638], ["O", "1a", 0.8018, 0.4079, 0.8187], ["O", "1a", 0.8816, 0.7772, 0.5374], ["O", "1a", 0.8963, 0.8797, 0.7609], ["O", "1a", 0.9068, 0.1592, 0.9102], ["O", "1a", 0.9094, 0.8968, 0.1963], ["O", "1a", 0.9101, 0.2941, 0.2004], ["O", "1a", 0.9254, 0.7499, 0.9043], ["O", "1a", 0.9693, 0.2602, 0.5312]], "relaxed_in": "r²SCAN", "starting_structure": "a guess, made by putting other elements into another crystal's structure, and relaxing or resizing it with learned potentials"}, "values": {"host_band_gap_eV": 3.25, "stable_charges": [1, -1], "further_charges_may_be_stable": true, "transition_levels": [{"charges": "+1/-1", "above_valence_band_eV": 2.89, "below_conduction_band_eV": 0.37}]}, "ground_state": {"method": "r²SCAN", "program": "our DFT code", "energy_above_hull_meV_per_atom": 1, "magnetic_order": "none"}, "notes_on_the_results": {"notes": ["As the Fermi level rises through the gap, the defect's charge goes from +1 to −1. (+1/−1) lies 2.89 eV above the valence-band top and 0.37 eV below the conduction-band bottom. It takes more than one electron at once, but there the charge 0 lies 0.04 eV higher, so near that a negative U isn't shown.", "Counting from the valence-band top, the study from r²SCAN's energies, in the same gap, has (+1/−1) at 2.75 eV.", "At a charge of +1, it has 1 O at 0.98 Å. At a charge of −1, it has 1 Bi at 1.92 Å and 1 O at 2.25 Å.", "At a charge of −1, HSE06 leaves a force of 0.7 eV/Å, net of any in the perfect cell, on an atom, so that state might gain up to some tenths of an eV by relaxing.", "The remaining notes are on the crystal's structure and ground state.", "Without spin–orbit coupling, a wide gap in r²SCAN of an oxide of Bi is typically within about 10% of the measured edge of absorption."]}, "run_times": {"this_property": ["Our DFT code, r²SCAN single point (56 atoms, 12 k-points): 19 s on 16 vCPUs (AMD EPYC).", "Our DFT code, HSE06 single point with band energies (56 atoms, 12 k-points, bands at 2 k-points): 11 min on 32 vCPUs (AMD EPYC).", "Our DFT code, r²SCAN single point with band energies (56 atoms, 32 k-points, bands at 4 k-points): 67 s on 16 vCPUs (Intel Xeon).", "Our DFT code, r²SCAN DFPT Γ-point phonons, permittivity and Born charges with their ground state (56 atoms, 24 k-points, further k-points of its own for the field's response): 92 min on 16 vCPUs (AMD EPYC).", "pydefect, finite-size charge corrections, 18 runs: 2 to 4 s each on 4 vCPUs, summing to 53 s.", "Its runs, timed or not, include those on the perfect crystal, and the semilocal search for the defect's structures."]}}